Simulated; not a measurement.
{"material": "amorphous SiO₂/largely crystalline HfO₂ with an oxide layer of 75% V and 25% Ca", "family": "dipole layers between amorphous silica and largely crystalline hafnia", "design": {"dopant": "Ca", "codopant": "V", "share": 75}, "added_cations_1e14_per_cm2": {"Ca": 1.81, "V": 5.44}, "method": "Learned potentials made this structure. NEP89 quenched the two films, and PET-MAD relaxed them, and then, with every mass set to 25 u, melted the middle of the stack at 5000 K, held it at 3200 K for 4.5 ps, cooled it to 1400 K in 9 ps and then to 100 K, and relaxed it. r²SCAN at 500 eV (PAW, Γ point, dipole correction) then relaxed it for up to 12 steps, towards 0.12 eV/Å. Atoms tagged 0 stayed where the potentials put them, and those tagged 2 moved as one body. The undoped stacks' and crystalline oxides' values were calculated beforehand in the DFT code, with the same PAW files. A threshold shift is the vacuum step of a blank, which is the same stack with a layer of HfO₂, less this stack's.", "check_against_measurements": "This method missed its check: for six elements, differences between mean shifts were 0.32 V off, where 0.25 was allowed and predicting no change gives 0.44. That supports a large change's direction, and not its size. The other quantities are unchecked. No measured shift was compared for Ca. No measured shift was compared for V.", "limits": "There is no silicon channel, gate metal or fixed charge, and the layer was put at the interface by hand. The potentials have no explicit long-range electrostatics. PET-MAD's energies favour large dipoles more than r²SCAN's do, so it probably exaggerates differences between layers. The slab's free faces can set its gap. The melt's height is fixed by an assumed volume for each oxide, which the added thickness mostly repeats.", "note": "This is one small glass. Its step scatters from glass to glass by 0.6 to 1.2 V, depending on the layer, so only the mean of many is a prediction. A state's shares are as the DFT code divides it among the atoms, and another division would give other shares.", "zero_of_the_shifts": "The blank only adds HfO₂ to HfO₂, which should shift nothing, yet its vacuum step lies 0.26 ± 0.05 V from that of the stack with no layer, for an unknown cause. So the zero of these shifts is unsure by about that much, and those from the blank were mostly more negative than the measured ones.", "threshold_shift_of_all_cells_V": {"mean": -0.392, "standard_error": 0.072, "cells": 125, "mean_from_the_stack_with_no_layer": -0.116}, "r2SCAN": {"vacuum_step_hafnia_less_silica_eV": -1.607, "slab_gap_eV": 2.537, "highest_filled_state_shares": {"O": 0.96, "Si": 0.0, "Hf": 0.04, "V": 0.0, "Ca": 0.0}, "lowest_empty_state_shares": {"O": 0.27, "Si": 0.02, "Hf": 0.01, "V": 0.69, "Ca": 0.0}, "threshold_shift_V": 0.063, "largest_force_left_eV_per_angstrom": 0.249, "dopants": {"Ca": {"effective_coordination_number": 5.31, "oxygen_bond_angstrom": 2.388, "share_of_its_oxygens_on_Si": 0.09, "share_of_its_oxygens_on_Hf": 0.55}, "V": {"effective_coordination_number": 3.84, "oxygen_bond_angstrom": 1.722, "share_of_its_oxygens_on_Si": 0.29, "share_of_its_oxygens_on_Hf": 0.5}}, "Si_O_Si_bridges": 42, "oxygens_on_one_Si": 12, "O_O_bonds": 0}, "structure_from_the_learned_potentials": {"cell_angstrom": [10.5, 10.5, 30.0], "elements": "O Si Si Si O O O Si O O O O O O O Si O O Si Si O O Si O O Si O O Si O Si O Si O Si O O O Si O O O O O Si Si O O O Si O O O O Si O O Si O O O O O Si O Si O Si Si Si O O O O O Hf O Hf O O Hf Hf Hf Hf Hf O O O Hf O O O O Hf O Hf O O O O O O O O O O O O O Hf O Hf Hf O Hf Hf O O O O Hf Hf O O O Hf O O Hf O Hf Hf Hf O O O Hf O O O O Hf O O V O V O Ca O Ca O O V O O O O V O O V O O O O O O V", "tags": "1110101001101010110001001000111010000111111011110110101010000101001110101111211111112121212222212212122212221221222111112111222111222211221221211111111111111111111111111", "positions_angstrom": [[3.119, 0.802, 10.654], [7.48, 8.553, 10.411], [2.496, 9.796, 11.082], [6.634, 8.382, 7.639], [4.868, 10.42, 13.131], [3.826, 2.789, 8.954], [3.592, 2.083, 15.017], [9.465, 2.589, 8.407], [0.504, 2.255, 7.943], [9.258, 6.162, 16.063], [1.437, 8.958, 10.049], [0.215, 10.23, 7.9], [6.452, 4.764, 11.593], [9.564, 5.928, 6.219], [6.616, 9.102, 11.663], [0.152, 10.073, 6.265], [0.192, 2.35, 12.198], [8.815, 5.048, 10.714], [8.408, 1.641, 5.97], [4.251, 2.934, 7.414], [5.741, 6.997, 7.641], [3.885, 8.932, 11.18], [5.97, 5.375, 7.562], [7.142, 5.053, 6.498], [7.249, 6.954, 10.352], [5.689, 0.572, 6.232], [8.088, 7.968, 7.096], [10.138, 7.206, 8.53], [9.933, 1.449, 11.099], [0.617, 4.912, 12.034], [7.239, 5.345, 10.341], [8.391, 1.663, 7.605], [3.41, 2.411, 10.452], [6.766, 9.087, 9.081], [2.854, 0.858, 6.278], [1.548, 0.157, 5.605], [4.211, 0.313, 5.562], [0.629, 0.824, 10.115], [10.473, 8.165, 9.883], [6.133, 2.763, 13.34], [1.439, 2.421, 16.339], [9.204, 6.302, 13.131], [2.016, 3.233, 10.591], [4.683, 4.481, 7.115], [9.864, 5.814, 11.692], [5.088, 9.073, 12.285], [9.861, 9.681, 13.994], [9.13, 2.314, 9.977], [3.076, 2.492, 6.352], [9.644, 3.196, 15.139], [0.044, 7.114, 11.086], [6.43, 4.784, 8.997], [9.066, 8.973, 10.254], [9.149, 4.119, 8.01], [5.237, 6.503, 14.187], [2.651, 0.53, 7.888], [1.796, 9.868, 12.551], [9.586, 7.378, 6.996], [9.504, 0.503, 5.571], [8.792, 3.213, 5.571], [6.974, 1.133, 5.381], [4.47, 3.09, 11.453], [6.045, 9.573, 6.726], [5.428, 3.908, 12.488], [5.433, 1.809, 7.268], [8.686, 4.574, 6.516], [8.902, 0.684, 12.141], [8.846, 0.441, 13.8], [1.305, 3.491, 12.009], [1.196, 0.878, 8.522], [9.432, 1.699, 14.656], [10.424, 8.464, 6.099], [8.331, 1.929, 20.868], [4.629, 6.813, 15.674], [8.445, 5.063, 21.042], [6.639, 8.411, 20.17], [10.167, 1.213, 22.804], [3.208, 3.422, 20.435], [3.62, 7.089, 18.406], [4.463, 5.086, 20.53], [5.485, 6.613, 17.555], [10.368, 5.31, 20.644], [10.252, 1.708, 20.274], [6.563, 4.764, 20.666], [6.667, 4.992, 24.192], [1.46, 2.45, 21.046], [4.918, 8.944, 24.557], [0.563, 8.929, 18.279], [4.918, 7.576, 23.086], [1.772, 10.224, 15.422], [3.163, 3.742, 22.606], [6.667, 6.46, 22.798], [10.17, 3.741, 22.609], [10.166, 4.99, 24.195], [3.165, 1.212, 22.801], [5.426, 1.278, 14.437], [4.914, 3.695, 24.557], [1.42, 8.941, 24.558], [0.412, 10.403, 20.55], [10.166, 6.46, 22.802], [4.576, 4.698, 17.604], [1.419, 3.694, 24.569], [1.416, 0.883, 24.619], [8.417, 0.887, 24.618], [8.724, 9.559, 19.133], [8.413, 6.139, 24.616], [6.674, 3.739, 22.609], [4.918, 0.885, 24.611], [5.083, 2.584, 20.946], [4.917, 2.326, 23.085], [6.674, 8.989, 22.603], [3.239, 6.699, 20.296], [1.416, 7.575, 23.083], [1.416, 6.137, 24.616], [8.418, 7.578, 23.084], [6.977, 10.102, 16.77], [6.53, 6.411, 19.441], [8.43, 7.896, 21.014], [2.314, 2.772, 18.688], [1.269, 7.39, 20.906], [10.167, 10.238, 24.189], [10.226, 8.631, 20.342], [5.988, 10.251, 20.09], [6.996, 5.285, 17.06], [3.169, 6.461, 22.802], [6.669, 10.241, 24.188], [10.169, 8.99, 22.602], [7.348, 1.044, 17.972], [6.558, 1.545, 19.757], [4.875, 7.727, 20.973], [1.416, 2.328, 23.093], [8.419, 2.33, 23.091], [3.166, 10.237, 24.188], [8.422, 3.695, 24.567], [5.191, 0.132, 16.15], [10.134, 3.712, 19.282], [3.166, 4.99, 24.193], [6.67, 1.212, 22.798], [9.498, 3.449, 16.765], [4.919, 6.137, 24.619], [8.42, 8.944, 24.559], [8.801, 5.029, 17.87], [3.166, 8.989, 22.601], [1.943, 5.036, 20.359], [1.12, 9.376, 14.159], [9.788, 6.369, 19.076], [9.861, 10.065, 17.929], [1.148, 4.879, 17.455], [2.262, 6.701, 16.352], [10.407, 1.241, 18.276], [3.176, 0.945, 16.937], [1.376, 7.787, 14.54], [4.983, 2.222, 18.404], [8.445, 5.83, 14.612], [6.032, 2.856, 16.029], [4.954, 7.739, 13.211], [0.49, 3.856, 14.593], [8.391, 4.124, 14.519], [2.299, 3.325, 14.854], [2.474, 3.394, 13.106], [6.873, 6.524, 14.497], [5.777, 3.506, 17.513], [7.077, 3.692, 19.006], [2.888, 4.698, 15.428], [9.044, 9.758, 16.499], [7.37, 0.227, 14.541], [6.396, 8.473, 17.878], [4.836, 5.088, 13.494], [0.936, 3.294, 17.757]]}, "structure_after_r2SCAN": {"cell_angstrom": [10.5, 10.5, 30.0], "elements": "O Si Si Si O O O Si O O O O O O O Si O O Si Si O O Si O O Si O O Si O Si O Si O Si O O O Si O O O O O Si Si O O O Si O O O O Si O O Si O O O O O Si O Si O Si Si Si O O O O O Hf O Hf O O Hf Hf Hf Hf Hf O O O Hf O O O O Hf O Hf O O O O O O O O O O O O O Hf O Hf Hf O Hf Hf O O O O Hf Hf O O O Hf O O Hf O Hf Hf Hf O O O Hf O O O O Hf O O V O V O Ca O Ca O O V O O O O V O O V O O O O O O V", "tags": "1110101001101010110001001000111010000111111011110110101010000101001110101111211111112121212222212212122212221221222111112111222111222211221221211111111111111111111111111", "positions_angstrom": [[3.189, 0.65, 10.584], [7.545, 8.482, 10.352], [2.629, 9.621, 10.981], [6.634, 8.382, 7.639], [4.889, 10.132, 13.055], [3.826, 2.789, 8.954], [3.82, 1.788, 14.892], [9.465, 2.589, 8.407], [0.504, 2.255, 7.943], [9.368, 5.762, 16.065], [1.497, 8.864, 9.984], [0.215, 10.23, 7.9], [6.65, 4.539, 11.542], [9.564, 5.928, 6.219], [6.72, 8.984, 11.64], [0.152, 10.073, 6.265], [0.13, 2.341, 12.147], [8.942, 5.013, 10.658], [8.408, 1.641, 5.97], [4.251, 2.934, 7.414], [5.741, 6.997, 7.641], [4.011, 8.734, 11.022], [5.97, 5.375, 7.562], [7.142, 5.053, 6.498], [7.314, 6.878, 10.303], [5.689, 0.572, 6.232], [8.088, 7.968, 7.096], [10.138, 7.206, 8.53], [9.945, 1.384, 11.05], [0.786, 4.854, 11.97], [7.344, 5.264, 10.304], [8.391, 1.663, 7.605], [3.461, 2.271, 10.416], [6.766, 9.087, 9.081], [2.854, 0.858, 6.278], [1.548, 0.157, 5.605], [4.211, 0.313, 5.562], [0.655, 0.766, 10.106], [10.516, 8.1, 9.885], [6.27, 2.469, 13.219], [1.57, 1.947, 16.047], [9.286, 6.039, 13.175], [2.047, 3.061, 10.549], [4.683, 4.481, 7.115], [9.976, 5.72, 11.698], [5.179, 8.836, 12.171], [10.006, 9.36, 13.764], [9.128, 2.269, 9.961], [3.076, 2.492, 6.352], [9.833, 2.843, 15.069], [0.072, 7.087, 11.134], [6.43, 4.784, 8.997], [9.116, 8.923, 10.215], [9.149, 4.119, 8.01], [5.357, 6.224, 14.034], [2.651, 0.53, 7.888], [1.982, 9.617, 12.475], [9.586, 7.378, 6.996], [9.504, 0.503, 5.571], [8.792, 3.213, 5.571], [6.974, 1.133, 5.381], [4.584, 2.895, 11.373], [6.045, 9.573, 6.726], [5.601, 3.647, 12.377], [5.433, 1.809, 7.268], [8.686, 4.574, 6.516], [8.985, 0.516, 12.059], [8.997, 0.134, 13.671], [1.342, 3.369, 11.958], [1.196, 0.878, 8.522], [9.591, 1.34, 14.59], [10.424, 8.464, 6.099], [8.866, 1.009, 20.547], [4.628, 6.496, 15.482], [8.968, 4.151, 20.6], [7.203, 7.674, 19.827], [10.695, 0.277, 22.483], [3.749, 2.409, 20.0], [3.994, 6.334, 18.23], [4.991, 4.105, 20.094], [5.701, 5.995, 17.135], [10.961, 4.422, 20.413], [10.783, 0.762, 19.92], [7.031, 4.241, 20.503], [7.195, 4.056, 23.872], [2.024, 1.424, 20.713], [5.446, 8.008, 24.236], [0.843, 7.972, 17.764], [5.446, 6.64, 22.766], [1.859, 9.702, 15.317], [3.69, 2.806, 22.286], [7.194, 5.524, 22.477], [10.698, 2.806, 22.289], [10.694, 4.055, 23.875], [3.692, 0.277, 22.481], [5.608, 0.948, 14.316], [5.442, 2.759, 24.236], [1.947, 8.005, 24.238], [0.881, 9.421, 20.067], [10.694, 5.525, 22.482], [4.819, 4.046, 17.207], [1.946, 2.758, 24.248], [1.944, -0.052, 24.298], [8.944, -0.049, 24.297], [9.047, 8.57, 18.85], [8.941, 5.203, 24.295], [7.202, 2.804, 22.289], [5.446, -0.051, 24.29], [5.481, 1.53, 20.722], [5.445, 1.39, 22.765], [7.202, 8.053, 22.283], [3.742, 5.734, 20.064], [1.944, 6.64, 22.763], [1.943, 5.202, 24.296], [8.945, 6.642, 22.764], [7.111, 9.474, 16.434], [7.273, 5.66, 19.03], [8.919, 6.998, 20.74], [2.605, 1.943, 18.33], [1.779, 6.449, 20.6], [10.694, 9.302, 23.869], [10.686, 7.629, 19.931], [6.473, 9.463, 19.887], [7.193, 4.585, 16.794], [3.696, 5.526, 22.481], [7.197, 9.305, 23.868], [10.697, 8.054, 22.282], [7.592, 0.268, 17.736], [7.025, 0.783, 19.569], [5.528, 6.646, 20.656], [1.944, 1.393, 22.772], [8.946, 1.394, 22.77], [3.694, 9.301, 23.868], [8.95, 2.76, 24.247], [5.33, -0.39, 15.93], [10.662, 2.822, 19.113], [3.693, 4.054, 23.873], [7.198, 0.276, 22.478], [9.75, 3.049, 16.713], [5.446, 5.202, 24.298], [8.948, 8.008, 24.239], [8.857, 4.469, 17.943], [3.694, 8.053, 22.281], [2.482, 4.064, 20.144], [1.237, 8.964, 13.972], [10.315, 5.611, 18.925], [10.105, 9.149, 17.575], [1.621, 4.321, 17.425], [2.223, 6.346, 16.234], [10.627, 0.296, 17.924], [3.282, 0.417, 16.634], [1.468, 7.355, 14.257], [5.211, 1.689, 18.326], [8.542, 5.467, 14.638], [6.44, 2.14, 15.952], [5.122, 7.447, 13.032], [0.642, 3.574, 14.511], [8.571, 3.769, 14.452], [2.47, 2.993, 14.715], [2.552, 3.066, 12.974], [6.942, 6.227, 14.585], [6.056, 2.917, 17.352], [7.406, 3.015, 18.818], [3.028, 4.397, 15.232], [9.172, 8.93, 16.211], [7.536, -0.178, 14.38], [6.628, 7.784, 17.562], [4.971, 4.808, 13.367], [1.249, 2.761, 17.559]]}, "run_times": ["melt and quench of 2 cells with the learned potential PET-MAD, 64 runs (169 atoms): 3,159 to 12,857 s each on 4 vCPUs (AMD EPYC, Intel Xeon).", "r²SCAN relaxation, 128 runs (169 atoms): 112 to 1,063 s each on 16 vCPUs (AMD EPYC, Intel Xeon).", "HSE06 single point, 4 runs (169 atoms): 953 to 1,256 s each on 16 vCPUs (AMD EPYC, Intel Xeon)."]}